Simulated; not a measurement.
{"formula": "Ba2TbNbO6", "space_group": "I4/m", "property": "the electronic and static permittivities, Born charges and optical vibrations at Γ", "method": {"name": "the dielectric response, starting from the crystal as relaxed in r²SCAN", "program": "our DFT code", "run_in": "r²SCAN", "as_run": ["Our DFT code calculated the response to a field and the vibrations at Γ by perturbation theory in r²SCAN, for the relaxed crystal."], "by_quantity": ["birefringence: r²SCAN, of the electrons alone, at long wavelengths; in size", "refractive index: r²SCAN, of the electrons alone, at long wavelengths"], "in_general": "Perturbation theory gives the electronic permittivity and, except in most magnets, the Born charges. Where it can't take the ground state's functional, another stands in. Harmonic vibrations give the ions' part. Against measurements, r²SCAN's electronic permittivity was typically 5% off (HSE06's 2%), at worst 31% high or 66% low, and the top frequency 3%. Across 120 crystals, r²SCAN's static permittivity was typically 4% off below 20, and 21% above. Our DFT code gives the electrons' response and force constants. A repeat uses VASP. Our own scripts take slopes where runs give only forces or Berry phases, impose symmetry and sum rules, find the modes, and apply Gonze and Lee's formulas.", "caveats": ["Our PAW files hold the 4f electrons of Tb in the core, as those of a trivalent ion, so its 4f moments and levels are left out unless a method treats that shell by name."]}, "notes": ["Our DFT code calculated the response to a field and the vibrations at Γ by perturbation theory in r²SCAN, for the relaxed crystal."], "values": {"electronic_permittivity": 4.47, "static_permittivity": 43.6, "refractive_index": 2.114, "birefringence": 0.014, "lowest_optical_vibration_at_Γ_in_cm⁻¹": 25, "highest_vibration_at_Γ_without_the_longitudinal_shift_in_cm⁻¹": 797, "highest_vibration_at_Γ_with_the_longitudinal_shift_in_cm⁻¹": 797}, "structure": {"cell": {"a": 5.975, "c": 8.518}, "sites": [["Ba", "4d", 0, 0.5, 0.25], ["Tb", "2a", 0, 0, 0], ["Nb", "2b", 0, 0, 0.5], ["O", "4e", 0, 0, 0.2651], ["O", "8h", 0.2343, 0.2967, 0]], "relaxed_in": "r²SCAN", "starting_structure": "a measured one from the Crystallography Open Database"}, "notes_on_the_results": {"notes": ["Electronic permittivity ε∞, with the ions held: 4.45 in the plane of a and b and 4.51 along c, with a mean of 4.47. Well below the gap and above the vibrations, the mean gives a refractive index of 2.114, and the birefringence is 0.014, with the higher index for a field along c.", "Born charges in e, as means over directions: Ba +2.71, Tb +4.87, Nb +6.85, O1 −2.85 (principal values −4.71, −1.92 and −1.92), O2 −2.86 (principal values −4.67, −1.98 and −1.92).", "Static permittivity, with the ions free and the cell held: 45.2 in the plane of a and b and 40.2 along c, with a mean of 43.6. Of the 39.1 that the ions add to the mean, 13.0 comes from the vibration at 101 cm⁻¹ (kinetic energy 51% Ba and 31% O), 9.79 from that at 161 cm⁻¹ (50% Tb and 45% O) and 6.14 from that at 168 cm⁻¹ (50% Tb and 48% O). The polar vibrations' mean frequency, weighted by what each adds and taken over inverse squares, is 132 cm⁻¹.", "Optical vibrations at Γ, without the longitudinal shift, run from 25 to 797 cm⁻¹, and number 27. The lowest one's kinetic energy is 96% O, and the highest one's 100% O. With the field that a long polar wave brings, the polar vibrations reach 691 cm⁻¹ at most, so the highest frequency is still the 797 of one that isn't polar."]}, "run_times": {"this_calculation": ["Our DFT code, r²SCAN DFPT Γ-point phonons, permittivity and Born charges with their ground state (10 atoms, 4×4×4 k-mesh, 4×4×4 k-mesh for the field's response in a reduced basis): 77 s on 16 vCPUs (AMD EPYC)."]}}